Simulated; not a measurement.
{"formula": "SeO2", "space_group": "P4_2/mbc", "property": "Seebeck coefficient against doping and temperature", "of": {"carriers": "electrons"}, "method": {"name": "Boltzmann equation at a constant relaxation time, on r²SCAN's bands with spin–orbit coupling and without rVV10", "program": "The DFT code and BoltzTraP2 26.3.1", "known_error": "In our only tests with gaps over 1 eV in r²SCAN, on three oxides and TiCoSb, whose gaps reach 2.2 eV, it fell short of all 14 measured coefficients, typically by a third. Our checks add no k-points between the lines that a note describes, so a value can occasionally be off by several times what they show, above all where many bands cross near an edge, as in a supercell."}, "notes": ["Each mass is that of one parabolic band with as many electrons and the same conductivity or Seebeck coefficient.", "The values without an axis are for grains of all orientations side by side.", "While one sign of carrier conducts, the coefficient depends on how the relaxation time changes with energy, and not on its length. The second set of values has scattering in proportion to the density of states, which in doped crystals missed measurements by more, nearly always falling short, and sometimes had the wrong sign.", "Doping only moves the Fermi level in the static crystal's bands, which is crude at 10²¹ per cm³. Phonon drag and polarons are left out, and whether the crystal can be so doped or so heated isn't calculated.", "The remaining notes are on the crystal's structure and ground state.", "The gap in r²SCAN+rVV10 is typically 20 to 30% too narrow, by our tests."], "caution": "Some of these results are doubtful; see the notes after them.", "structure": {"cell": {"a": 8.283, "c": 5.065}, "sites": [["Se", "8h", 0.1352, 0.207, 0], ["O", "8g", 0.3622, 0.8622, 0.25], ["O", "8h", 0.0586, 0.8278, 0]], "relaxed_in": "r²SCAN+rVV10", "starting_structure": "a calculated one from the Materials Project"}, "values": {"net_doping_per_cm3": [1e+18, 1e+19, 1e+20, 1e+21], "seebeck_coefficient_microvolt_per_K": {"300 K": [-568, -372, -191, -57], "600 K": [-683, -485, -291, -125], "900 K": [-756, -558, -362, -182]}, "seebeck_coefficient_with_scattering_by_density_of_states_microvolt_per_K": {"300 K": [-487, -290, -109, 1], "600 K": [-598, -400, -206, -42], "900 K": [-670, -472, -276, -98]}, "seebeck_coefficient_by_axis_microvolt_per_K": {"a": {"300 K": [-570, -374, -193, -63], "600 K": [-687, -489, -295, -129], "900 K": [-755, -557, -361, -179]}, "c": {"300 K": [-567, -371, -190, -53], "600 K": [-681, -483, -289, -123], "900 K": [-757, -559, -362, -184]}}, "conductivity_over_relaxation_time_1e18_per_ohm_m_s": {"300 K": [0.033, 0.33, 3.0, 17], "600 K": [0.019, 0.19, 1.8, 13], "900 K": [0.012, 0.12, 1.2, 9.8]}, "conductivity_over_relaxation_time_by_axis_1e18_per_ohm_m_s": {"a": {"300 K": [0.018, 0.18, 1.6, 9.8], "600 K": [0.011, 0.11, 1.0, 7.3], "900 K": [0.007, 0.07, 0.68, 5.6]}, "c": {"300 K": [0.063, 0.63, 5.7, 33], "600 K": [0.037, 0.37, 3.5, 24], "900 K": [0.023, 0.23, 2.3, 18]}}, "fermi_level_above_the_conduction_band_bottom_eV": {"300 K": [-0.1, -0.04, 0.03, 0.14], "600 K": [-0.29, -0.17, -0.05, 0.1], "900 K": [-0.51, -0.33, -0.15, 0.05]}, "conductivity_mass_in_electron_masses": {"300 K": [0.85, 0.86, 0.94, 1.6], "600 K": [1.5, 1.5, 1.5, 2.2], "900 K": [2.3, 2.3, 2.3, 2.9]}, "seebeck_mass_in_electron_masses": {"300 K": [1.8, 1.8, 1.9, 1.9], "600 K": [2.2, 2.2, 2.2, 2.4], "900 K": [2.6, 2.6, 2.6, 2.7]}, "highest_power_factor_over_relaxation_time_1e10_W_per_m_K2_s": {"300 K": 12, "600 K": 22, "900 K": 33}, "doping_at_that_power_factor_per_cm3": {"300 K": 2e+20, "600 K": 5e+20, "900 K": 1e+21}, "seebeck_coefficient_at_that_power_factor_microvolt_per_K": {"300 K": -150, "600 K": -172, "900 K": -182}, "gap_of_these_bands_eV": 4.04}, "ground_state": {"method": "r²SCAN+rVV10", "program": "dft", "energy_above_hull_meV_per_atom": 0, "magnetic_order": "none"}, "notes_on_the_results": {"notes": ["The bands have a gap of 4.04 eV, against a gap of 4.05 eV without spin–orbit coupling.", "Within 0.3 eV of their bottom, the conduction bands have minima at M (one valley, shared by 2 bands), at Γ (one valley, 0.05 eV higher), at a point near k = (0.17, 0.17, 0) (4 valleys, 0.19 eV higher), at a point near k = (0.5, 0, 0.29) (4 valleys, 0.21 eV higher) and further off at other points. Here k is in the reciprocal axes of the conventional cell. Valleys with a barrier of under 15 meV between them count as one. Where two bands cross, the interpolation can make the crossing look like a valley.", "The sums count the calculated bands' states within 1.2 eV of the band edges, with BoltzTraP2's limit on the Fermi function's argument (fd._FD_XMAX) set to 60. For the second set, our script finds the mean squared velocity at each energy in bins of 0.005 meV, on up to eight randomly shifted k-meshes.", "BoltzTraP2 interpolated the bands from 261 k-points that symmetry leaves distinct, and misses further points near the edges by about 2 meV. The crystal's lattice planes lie up to 8.3 Å apart, so each k-point near a band edge was put on a line of 16 across the zone, at right angles to those planes. As a check, the sums were repeated with lines of half as many, with other random shifts. That changes the given tables of Seebeck coefficients and conductivities by 4% or less, with a coefficient's size taken as at least 86 μV/K and at most 500.", "The highest power factor is sought among the dopings of 10¹⁷ to 10²¹ per cm³ that give the coefficient the carriers' own sign, and leave the Fermi level within 0.5 eV of the gap. At 900 K it is still rising at one of those limits.", "The remaining notes are on the crystal's structure and ground state.", "The crystal's relaxation began in space group Pbam with 24 atoms in the primitive cell, and ended within 0.03 Å of the higher symmetry of space group P4_2/mbc."]}, "run_times": {"this_property": ["r²SCAN single point, 2 runs (24 atoms): 7 s (24 k-points) and 12 s (128 k-points) on 4 vCPUs (AMD EPYC).", "r²SCAN single point with band energies (24 atoms, 24 k-points, bands at 38 k-points): 9 s on 16 vCPUs (AMD EPYC).", "r²SCAN single point with band energies (24 atoms, 24 k-points, bands at 10 k-points): 7 s on 4 vCPUs (AMD EPYC).", "r²SCAN+SOC single point with band energies, 5 runs (24 atoms, 24 k-points): from 18 s (bands at 18 k-points) to 5.0 min (bands at 92 k-points) on 16 vCPUs, summing to 8.2 min.", "BoltzTraP2, band interpolation and Boltzmann transport, 2 runs (24 atoms, 25 bands): 22 s (137 irreducible k-points) and 23 s (261 irreducible k-points) on 4 vCPUs (AMD EPYC).", "BoltzTraP2, band interpolation and search for valleys (24 atoms, 25 bands, 83 irreducible k-points): 3 s on 4 vCPUs (AMD EPYC).", "Together these used 2.3 vCPU-hours."]}}